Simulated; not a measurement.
{"formula": "Ca2RuPtSn4", "space_group": "Amm2", "property": "plasma frequency and Fermi velocity", "method": {"name": "r²SCAN", "program": "The DFT code and BoltzTraP2 26.3.1", "known_error": "In our tests on 28 metals, its plasma frequencies missed the measured ones by 13% in the median and were mostly too high, most of all in the magnets Fe and FeSn, at 1.7 and 2.6 times the measured."}, "notes": ["BoltzTraP2 interpolated the bands from 505 irreducible k-points. The sums over the Fermi surface are at 300 K, without spin–orbit coupling. The plasma frequency is Drude's, unscreened. All electrons are taken to have one mean free path λ, which isn't calculated. Correlations that make electrons heavier are left out."], "structure": {"cell": {"a": 7.571, "b": 4.352, "c": 10.93}, "sites": [["Ca", "2a", 0, 0, 0], ["Ca", "2b", 0.5, 0, 0.1344], ["Ru", "2a", 0, 0, 0.2767], ["Pt", "2b", 0.5, 0, 0.8552], ["Sn", "4c", 0.1994, 0, 0.7104], ["Sn", "4c", 0.2934, 0, 0.422]], "relaxed_in": "r²SCAN", "starting_structure": "a calculated one from the Open Quantum Materials Database"}, "values": {"plasma_frequency_eV": 3.66, "rms_fermi_velocity_1e5_m_per_s": 5.62, "resistivity_times_mean_free_path_1e-16_ohm_m2": 22.4, "lowest_plasma_frequency_eV": 3.16, "highest_plasma_frequency_eV": 4.42, "resistivity_times_mean_free_path_along_best_axis_1e-16_ohm_m2": 15.3, "resistivity_times_mean_free_path_along_worst_axis_1e-16_ohm_m2": 30.0}, "ground_state": {"method": "r²SCAN", "program": "dft", "energy_above_hull_meV_per_atom": 9, "magnetic_order": "none"}, "notes_on_the_results": {"notes": ["The plasma frequency is 4.42 eV along b, 3.26 along a and 3.16 along c, with a root mean square of 3.66. On their own k-mesh, these sums have 0.36 states per eV and atom at the Fermi level.", "The resistivity times λ is 15.3 × 10⁻¹⁶ Ω m² along b, 28.3 along a and 30.0 along c, with a harmonic mean of 22.4."]}, "run_times": {"this_property": ["r²SCAN single point with band energies (8 atoms, 240 k-points, bands at 90 k-points): 37 s on 4 vCPUs (AMD EPYC).", "r²SCAN single point with band energies, 4 runs (8 atoms, 240 k-points): from 18 s (bands at 228 k-points) to 28 s (bands at 320 k-points) on 16 vCPUs (AMD EPYC), summing to 94 s.", "BoltzTraP2, band interpolation and Boltzmann transport, 3 runs (8 atoms, 5 bands): from 5 s (505 irreducible k-points) to 8 s (228 irreducible k-points) on 4 vCPUs (Intel Xeon), summing to 20 s.", "Together these used 29 vCPU-minutes."]}}